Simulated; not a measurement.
{"step": "AlCl3* → AlCl2* + Cl*", "face": "RhAl(110)", "about": "Part of a network of reactions for the thermal atomic layer deposition of RhAl on itself. The slab was cut from the crystal at rev-vdW-DF2's lattice (a = 2.990 Å), and is 6.4 Å thick, with its lowest 50% of atoms held and Al and Rh outermost. In rev-vdW-DF2 it had the lowest surface energy of 8 endings of 5 low-index faces that aren't polar, each in its smallest cell, at chemical potentials midway between those of the film's equilibria with its two neighbouring solids. In rev-vdW-DF2's tests of this slab with Cl, CO and an adatom, a finer k-mesh than the energies' moved an energy of adsorption by up to 0.04 eV (2.3%), a wider cell (where the site was the same) by 0.009 eV (0.5%), and more held layers by 0.06 eV (3.7%), where the percentages are of those energies' mean size.", "method": "Plane-wave PAW DFT in our DFT code. rev-vdW-DF2 made the structures and vibrations, from starts that learned potentials proposed, and r²SCAN+rVV10, optB88-vdW and RPBE are single points on those structures. optB88-vdW is close kin to rev-vdW-DF2, so their agreement shows little, and RPBE has no dispersion, so it binds large fragments too weakly. A star marks what is adsorbed. Each fragment is alone in its cell on a clean face, where a film that grows is crowded and rough. Energies are electronic, with no zero-point energy unless they say so. The slab is Al32Rh32, with its lowest 32 atoms held, in a cell of 1.01 nm² by 22.5 Å, with a dipole correction. Its k-mesh is 2×2 shifted for structures and 3×3 for energies, which are extrapolated from a Gaussian smearing of 0.2 eV. Each energy had a search for lower electronic states. rev-vdW-DF2's also tested for a magnet, and the other methods have spin only where it found one. Wavenumbers are with the slab held still, so by the reduced mass the stretch of a bond to one of its atoms is too low, by up to about half where that atom is much the lighter. Reactants and products are each at their lowest found, and apart, from runs that aren't among those timed here. For a metal complex that any cycle doses, a whole silane, H2, O2, O3 and N2O, that is only among the forms in which it lands from the gas. Free molecules and solids were relaxed in rev-vdW-DF2 too, in cells and meshes of their own, and each method has one cutoff for them and the slab. Atoms count as bonded within 1.22 times the sum of their covalent radii plus 0.1 Å, and hollows of different stacking aren't told apart.", "search": "The learned potential PET-MAD began 18 scans and 40 guesses with the bonds half made, and refined the lowest, which it also tried at 24 other places. Another learned potential climbed from 32 copies of the lowest tops. DFT tried 3 of the lowest paths, and a lower one may exist. Moves between sites and conformers are taken to be faster than the step. One calculator jumped between all these structures, which is the likely cause of any warning on its trajectory's energy.", "known_errors": ["Against 15 barriers of small molecules on Ru, Rh, Ir and NiAl, derived from measurements (three are those of functionals that match molecular beams, one of them RPBE), the mean absolute error was 0.41 eV (46% of the mean size) in rev-vdW-DF2, 0.50 (55%) in r²SCAN+rVV10, 0.35 (39%) in optB88-vdW and 0.16 (18%) in RPBE. On average rev-vdW-DF2 put the 7 from the gas 0.56 eV (77%) too low, the 5 splittings on the surface 0.29 eV (31%) too low and the 3 recombinations 0.28 eV (22%) too high. In rev-vdW-DF2, 29 differences between them of over 0.2 eV (0.87 on average) were 58% off, and 86% had the right sign. So rev-vdW-DF2 missed our pass mark (0.2 eV and 25%, with differences under 50% off and 85% right in sign). RPBE met it. Trends between faces are barely tested. No measured case had a halogen, a precursor or a large ligand, or was on Mo or a silicide.", "In all 26 whole reactions that were checked against tabulated enthalpies (of metal halides, carbonyls and RuO₄), all four methods put the way from the gaseous precursor to the film too far uphill, by a mean 1.6 to 1.9 eV a molecule (47% to 57% of the mean size). Their spread doesn't show this error, and how it's shared among the steps is unknown.", "A random 162 steps were searched again on PET-MAD alone, about three times as hard and from another seed. In rev-vdW-DF2 its top was over 0.1 eV lower (about 14% of a typical barrier) in 24, and that much higher in 11. Only 10 of the lower ones were converged saddles that lead to the products, and those were at most 0.5 eV lower.", "As a test of the program alone, VASP made r²SCAN+rVV10 single points on the same structures for 1099 steps of smaller fragments without spin. Its barriers differed from our DFT code's by a mean 0.004 eV (0.6% of their mean size), and by at most 0.03."], "outcome": "The top is a saddle that was converged on DFT's forces, with a negative curvature along its mode. DFT relaxations from its two sides gave the structures before and after it. Those could stop at 0.05 eV/Å, so either may be a shelf and no true minimum.", "top_above_the_reactants_eV": {"rev-vdW-DF2": -0.01, "r²SCAN+rVV10": -0.07, "optB88-vdW": 0.02, "RPBE": 0.06, "range": "0.13 eV, of values near zero (0.09 eV without RPBE)"}, "top_above_the_free_molecule_eV": {"rev-vdW-DF2": -1.95, "r²SCAN+rVV10": -2.21, "optB88-vdW": -1.92, "RPBE": -0.89, "range": "1.32 eV, 76% of their mean size (0.29 eV without RPBE)", "signs": "agree"}, "reaction_energy_eV": {"rev-vdW-DF2": -0.16, "r²SCAN+rVV10": -0.18, "optB88-vdW": -0.12, "RPBE": -0.13, "range": "0.06 eV, 41% of their mean size (0.06 eV without RPBE)", "signs": "agree"}, "rates": {"about": "By transition-state theory, at kT/h over the highest in free energy of the top and the two sides, with no tunnelling, diffusion or count of equivalent paths. Where two fragments meet, a constant is per site, and is to be multiplied by both coverages. The adsorbate's atoms vibrate harmonically on a rigid slab, with imaginary modes and those under 50 cm⁻¹ raised to that, which understates the entropy of what is loosely bound.", "°C": [200, 300, 400], "forward": {"rev-vdW-DF2_zero_point_change_to_the_top_eV": -0.01, "rev-vdW-DF2_prefactor_over_the_top_at_300_°C_per_s": "4.3e+12", "log10_rate_constant_per_s": {"rev-vdW-DF2": [12.9, 12.9, 12.8], "r²SCAN+rVV10": [13.0, 13.1, 13.1], "optB88-vdW": [12.5, 12.5, 12.6], "RPBE": [12.2, 12.3, 12.3], "range": [0.8, 0.8, 0.8], "range_without_RPBE": [0.5, 0.6, 0.5]}}, "backward": {"rev-vdW-DF2_zero_point_change_to_the_top_eV": 0.0, "rev-vdW-DF2_prefactor_over_the_top_at_300_°C_per_s": "2.3e+12", "log10_rate_constant_per_s": {"rev-vdW-DF2": [10.9, 11.1, 11.3], "r²SCAN+rVV10": [10.7, 11.2, 11.5], "optB88-vdW": [10.9, 11.1, 11.3], "RPBE": [10.4, 10.7, 11.0], "range": [0.5, 0.5, 0.5], "range_without_RPBE": [0.2, 0.1, 0.2]}}, "from_the_gas": {"about": "Of an ideal gas that is trapped at every collision, and then either leaves or takes this step, on 15 sites a nm².", "collisions_per_site_and_s_at_10_Pa": [7000.0, 6400.0, 5900.0], "log10_chance_per_collision": {"rev-vdW-DF2": [0.0, 0.0, 0.0], "r²SCAN+rVV10": [0.0, 0.0, 0.0], "optB88-vdW": [0.0, 0.0, 0.0], "RPBE": [0.0, 0.0, 0.0], "range": [0.0, 0.0, 0.0], "range_without_RPBE": [0.0, 0.0, 0.0]}}}, "in_rev-vdW-DF2": {"apart": {"AlCl3*": "Al to 1 Al and 1 Rh; Cl to 1 Rh; Cl to 1 Al", "AlCl2*": "Al to 2 Al and 2 Rh; Cl to 1 Al", "Cl*": "Cl to 1 Al and 2 Rh"}, "along_the_path": {"before": {"eV_against_the_top_on_the_structures_mesh": -0.01, "parting_Al1–Cl4_Å": 2.51, "bonded": "Al to 1 Al and 1 Rh; Cl to 1 Rh; Cl to 1 Al and 1 Rh"}, "top": {"eV_against_the_top_on_the_structures_mesh": 0.0, "parting_Al1–Cl4_Å": 2.92, "bonded": "Al to 1 Al and 1 Rh; Cl to 1 Rh; Cl to 1 Al and 1 Rh"}, "after": {"eV_against_the_top_on_the_structures_mesh": -0.01, "parting_Al1–Cl4_Å": 3.37, "bonded": "Al to 1 Al and 1 Rh; Cl to 1 Rh; Cl to 1 Al and 2 Rh"}}, "at_the_top": {"bonds_to_the_slab_Å": {"Al1–Rh(s)": [2.38], "Al1–Al(s)": [2.99], "Cl3–Rh(s)": [2.61], "Cl4–Al(s)": [2.38], "Cl4–Rh(s)": [2.62]}, "own_bonds_Å": {"Al1–Cl2": 2.11, "Al1–Cl3": 2.24}, "bader_charge_e": -0.14, "bader_charges_e": {"Al1": 2.06, "Cl2": -0.8, "Cl3": -0.71, "Cl4": -0.69}, "work_function_eV": {"clean": 5.05, "with_it": 5.54}, "d_band_centre_of_the_bonded_atoms_when_clean_eV": -1.61, "largest_move_of_a_slab_atom_Å": 0.1, "wavenumbers_cm-1": "7i 38 52 69 84 99 142 158 207 227 374 534", "structure_Å": "Al1 0.00 0.00 2.13; Cl2 0.60 0.84 3.97; Cl3 -1.04 -1.95 2.51; Cl4 -2.62 1.29 1.99; Al(s) -1.98 0.32 -0.09; Rh(s) 0.59 0.31 -0.15; Rh(s) -1.14 -2.12 -0.09; Rh(s) -2.94 2.76 -0.15"}}, "notes": ["In r²SCAN+rVV10 the top lies below the reactants or the products, so the barrier is only the rise to the higher of those."], "doubts": ["Some of these results are doubtful; see the notes after them."], "notes_on_the_results": {"doubts": ["On PET-MAD the molecule broke as it landed in 68 of 112 tries, so it probably also has a faster way to split than this one."]}, "run_times": ["a search for a fragment's poses with the learned potential PET-MAD (68 atoms): 468 s on 16 vCPUs (AMD EPYC).", "a search for a step's saddles with the learned potential PET-MAD (68 atoms): 668 s on 16 vCPUs (Intel Xeon).", "rev-vdW-DF2 search for a saddle and its ends in our DFT code, with the learned potential PET-MAD choosing the steps, 2 runs (68 atoms): 381 to 437 s each on 16 vCPUs (AMD EPYC, Intel Xeon).", "rev-vdW-DF2 relaxation of a slab in our DFT code (64 atoms): 21 s on 16 vCPUs (AMD EPYC).", "rev-vdW-DF2 single point on a slab in our DFT code, with a search for lower electronic states, 3 runs (64 to 68 atoms): 12 to 201 s each on 16 vCPUs (AMD EPYC, Intel Xeon).", "r²SCAN+rVV10 single point on a slab in our DFT code, with a search for lower electronic states, 2 runs (64 to 68 atoms): 55 to 95 s each on 16 vCPUs (AMD EPYC).", "optB88-vdW single point on a slab in our DFT code, with a search for lower electronic states, 2 runs (64 to 68 atoms): 19 to 42 s each on 16 vCPUs (AMD EPYC).", "RPBE single point on a slab in our DFT code, with a search for lower electronic states, 2 runs (64 to 68 atoms): 16 to 24 s each on 16 vCPUs (AMD EPYC).", "searches for saddles and their ends with a learned potential, and not DFT (68 atoms): 28 s on one shared H100.", "rev-vdW-DF2 force constants of an adsorbate by finite differences in our DFT code (68 atoms): 719 s on 16 vCPUs (Intel Xeon)."]}